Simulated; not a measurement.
{"formula": "CuSeF", "space_group": "C2/m", "property": "Bader charges", "method": {"name": "r²SCAN+rVV10, with Bader's analysis of the density", "program": "our DFT code", "known_error": "In our tests on over 100 crystals, our DFT code's and VASP's mean charges of an element differed by 0.01 e in the median, and by about 0.3 e at most, in perchlorates, where our DFT code's match a calculation with all the electrons."}, "notes": ["A Bader charge is not an oxidation state: in a salt it's usually smaller, and in an alloy it also counts how the atoms share the space.", "Our own script averages the atoms' charges, and gives any maximum of the density on a bond between two like atoms of a non-metal or metalloid to those atoms.", "Electrons between the atoms, as in an electride, count as an atom's unless the density has a maximum there.", "The remaining notes are on the crystal's structure and ground state.", "Without a U, r²SCAN+rVV10 can turn an insulating oxide or halide with moments into a metal."], "caution": "The crystal's structure or ground state is in some doubt; see the notes after the results.", "values": {"mean_charges_e": {"Cu": 0.82, "Se": -0.06, "F": -0.76}, "mean_basin_volumes_Å3": {"Cu": 11.6, "Se": 23.2, "F": 12.6}}, "structure": {"cell": {"a": 10.19, "b": 3.186, "c": 6.666, "beta": 118.82}, "sites": [["Cu", "4i", 0.0908, 0, 0.3851], ["Se", "4i", 0.436, 0, 0.1057], ["F", "4i", 0.3118, 0, 0.4012]], "relaxed_in": "r²SCAN+rVV10", "starting_structure": "a calculated one from the Alexandria database"}, "ground_state": {"method": "r²SCAN+rVV10", "program": "our DFT code", "energy_above_hull_meV_per_atom": 84, "magnetic_order": "antiferromagnetic"}, "notes_on_the_results": {"notes": ["The remaining notes are on the crystal's structure and ground state.", "DFT often gives a metal weak moments that the real one lacks, so this one's may not be real."]}, "run_times": {"this_property": ["Our DFT code, r²SCAN+rVV10 single point with Bader charges (12 atoms, 480 k-points, spin-polarised): 81 s on 16 vCPUs (AMD EPYC)."]}}